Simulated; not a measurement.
{"formula": "LiPaICl4", "space_group": "C2/m", "property": "refractive index and optical absorption", "method": {"name": "r²SCAN+rVV10 by independent particles, moved to HSE06's gap, without excitons, local fields, phonons or spin–orbit coupling", "program": "dft", "known_error": "We have no test on magnets, and in our tests on 54 other crystals with direct gaps over 1.2 eV, it missed the refractive index measured below the gap by 3% on average."}, "notes": ["Spin–orbit coupling, which is left out, splits a partly filled f shell, and may change the gap and this spectrum markedly.", "The onsets share the error of HSE06's gap. We have no test on such magnets, and in our tests on four magnetic dioxides of actinides HSE06 missed the measured gap by 0.3 eV on average.", "The remaining notes are on the crystal's structure and ground state.", "Few compounds of Pa have been made, so a missing competing phase is likelier than usual.", "A partly filled 5f shell has several states in r²SCAN, and a calculation can end in one that is up to 0.1 eV per atom above the lowest, with another gap and another ranking of the magnetic orders.", "r²SCAN puts the filled 5f levels of protactinium too high and the empty ones too low, so the real gap may be much wider than r²SCAN's, as it was by 1.5 to 2 eV in our tests of three dioxides.", "With spin–orbit coupling a gap in r²SCAN+rVV10 is usually too narrow, so it needn't be nearer the real one than the gap without.", "r²SCAN+rVV10 can choose the wrong magnetic order, or give one to a crystal that really has none."], "caution": "Some of these results are doubtful; see the notes after them.", "structure": {"cell": {"a": 12.243, "b": 8.565, "c": 7.996, "beta": 100.71}, "sites": [["Li", "4i", 0.1226, 0, 0.3341], ["Pa", "4i", 0.2834, 0, 0.8898], ["I", "4i", 0.4665, 0, 0.2172], ["Cl", "4i", 0.0674, 0, 0.7698], ["Cl", "4i", 0.272, 0, 0.5551], ["Cl", "8j", 0.1864, 0.188, 0.1438]], "relaxed_in": "r²SCAN+rVV10", "starting_structure": "a calculated one from the Alexandria database"}, "values": {"refractive_index_at_long_wavelengths": 1.83, "electronic_permittivity": 3.36, "refractive_index_at_589_nm": 1.87, "refractive_index_at_589_nm_by_polarisation": {"along b": 1.81, "at 26° from c": 1.87, "at 37° from a": 1.94}, "birefringence_at_long_wavelengths": 0.121, "birefringence_at_589_nm": 0.135, "abbe_number": 26, "onset_of_direct_absorption_at_1_per_μm_eV": 3.01, "onset_above_band_gap_eV": 0.0, "onset_of_direct_absorption_at_10_per_μm_eV": 4.87, "direct_absorption_at_589_nm_per_μm": 0, "efficiency_of_an_ideal_solar_cell_0.5_μm_thick_by_direct_absorption_percent": 2.0}, "ground_state": {"method": "r²SCAN+rVV10", "program": "dft", "energy_above_hull_meV_per_atom": 67, "magnetic_order": "antiferromagnetic"}, "notes_on_the_results": {"notes": ["Every transition is moved up by 2.09 eV, which makes the least direct gap 3.01 eV, as in HSE06. That is also its band gap.", "The transition across r²SCAN+rVV10's least direct gap is forbidden or nearly so: its Kane energy 2|p|²/m is under 0.01 eV. No transition at that point up to 3.0 eV higher has a mean Kane energy of 1 eV.", "Some polarisation reaches 1 per μm at 3.01 eV, and each has done so by 3.75 eV. But they don't all reach it at once until 4.55 eV.", "Up to 10 eV, the mean ε₂, smoothed by 0.1 eV, has 5 peaks, of which the lowest in energy and the most prominent are 0.16 at 3.7 eV, 1.7 at 5.7 eV, 2.5 at 6.7 eV and 3.4 at 8.4 eV.", "Sunlight (AM1.5G) offers 1.8 mA/cm² above the band gap of 3.01 eV, of which a film 500 nm thick on a mirror, with no reflection at its front, absorbs 0.8. With only the radiative loss of a perfect absorber with that gap, a film's efficiency would be 2.0%. That is as uncertain as the absorption near the edge.", "The shift exceeds the gap that it corrects, so the strength of the absorption near the edge is uncertain. Where that absorption is strong, the index is uncertain too, even at long wavelengths. In a magnet one shift for all transitions is crude, and those within an ion's own shell, which colour many such crystals, are missing. Its magnetic order, with its orbitals, has less symmetry than the given structure, and so adds to any difference between polarisations. Domains, or warmth, would average that part out. With Pa, spin–orbit coupling could lower the edge by anything from almost nothing to about 1.2 eV, and no value from this spectrum is corrected for that. If p, d or f levels of Pa and I form a band edge, spin–orbit coupling mixes them, which can brighten a weak or forbidden transition, though not one that parity forbids, and can shrink the spread between polarisations. r²SCAN+rVV10 misplaces the f levels of Pa, so the transitions from or to them are unreliable.", "The remaining notes are on the crystal's structure and ground state.", "The crystal's relaxation moved far from the starting structure.", "The ground state's moments on protactinium are the spins alone, without the orbital moments that spin–orbit coupling brings. The real moments on protactinium, and their order, may be quite different, or they may vanish.", "In its magnetic order, a distortion shifts atoms by up to 0.09 Å, which is averaged out in the structure that is given."]}, "run_times": {"this_property": ["HSE06 single point with band energies, 2 runs (28 atoms, 12 k-points, bands at 7 k-points, spin-polarised): 19 to 28 min each on 32 vCPUs.", "PBEsol+U single point, 2 runs (28 atoms, 4 k-points, spin-polarised): 77 s to 2.4 min each on 4 vCPUs (Intel Xeon).", "PBEsol+U search for the lowest filling of the orbitals (28 atoms, 4 k-points, spin-polarised, light settings): 3.1 min on 4 vCPUs (Intel Xeon).", "r²SCAN+rVV10 single point with independent-particle optics, 2 runs (28 atoms, 64 k-points, spin-polarised): 5.4 min (1 k-point for the optics, 92 empty bands) and 1.8 h (193 empty bands, k·p interpolation between the k-points) on 16 vCPUs (Intel Xeon).", "Together these used 57 vCPU-hours."]}}